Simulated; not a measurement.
{"title": "Self-diffusion of Al in RhAl, by Al vacancies", "series": ["Guests in RhAl, on the Al site"], "method": "Plane-wave PAW DFT in our DFT code, in a neutral periodic cell of the ideal crystal, of fixed size, at 0 K, with no zero-point energy or spin–orbit coupling. The learned potential PET-OMat-S 1.0 proposed starting structures, and gives none of the values. r²SCAN relaxed them with quicker settings: a 2×2×2 k-mesh, a smearing of 0.2 eV, coarser grids, larger cores for a host's late metals, and plane waves that fade out around 390 eV. r²SCAN's energies are single points at those structures, on a 8×8×8 mesh (interpolated from a coarser one) with that cutoff at 450 eV and a search for lower electronic and magnetic states, and are extrapolated from a smearing of 0.1 eV to none. PBEsol, RPBE and optB86b-vdW gave single points on the coarse mesh, with spin only where r²SCAN has moments and with those structures stretched to each one's own lattice, and take r²SCAN's correction for the mesh.", "search": "The potential found 10 forms and tried 81 paths between them. r²SCAN then made 10 relaxations, screened the saddles that could matter by single points, and made 2 climbing-image elastic bands, from bent starts. No saddle's vibrations were calculated. The search allows one vacancy, within 5.4 Å of the guest, and at most one host atom on a wrong site, so it leaves out clusters of vacancies. This is diffusion through the perfect lattice, while in a real film grain boundaries are often much faster.", "definitions": "The guest is one marked atom of the host's. The migration barrier is the highest saddle of the lowest path found on which the guest can travel without end, over the defect's lowest form. The activation energy also has the cost of making the vacancy. A removed host atom goes to a reservoir at either of two limits. Each is where the host meets that pure element (face-centred cubic Rh; face-centred cubic Al) or, if that comes first, where the other element's vacancies cost nothing. Each method has its own limits, which are named as in r²SCAN. These are outer bounds, which ignore antisites, the host's other compounds and any that the guest would form. A relaxation volume is by how much the defect would swell a free crystal, and directions are on the conventional cell's three axes.", "known_errors": "Against measurements, the main method's activation energies with equilibrium vacancies, taken at a pure element's chemical potential or midway between the two and not at these records' narrower limits, were 51% off on average (2.25 eV, and at worst 101% too high, for Mo in MoSi₂) for 10 cases in TiC, ZrC, NbC, NiAl, MoSi₂, TiSi₂, CoSi₂ and TiN, and 9 were too high. That misses our mark for the values. The other functionals erred alike. The cell's size and the search's limits explain a part. The rest, which wasn't tested, is probably that real samples are off stoichiometry, and diffuse by clusters of defects or along boundaries. So diffusion in a real film may be many decades faster. The barrier wasn't checked apart from the other terms. In tests, a final mesh 1.6 times as dense moved 9 barriers by 0.01 eV on average (0.4% of their size, and 0.03 eV at most), and 21 vacancies' formation energies by 0.03 eV on average (1.4% of their size, and 0.13 eV at most). Cells of twice the size moved 14 barriers by 0.09 eV on average (3.0% of their size, and 0.39 eV at most), and 12 vacancies' formation energies by 0.07 eV on average (2.3% of their size, and 0.29 eV at most). VASP in our DFT code's place moved 7 barriers by 0.01 eV on average (0.3% of their size, and 0.02 eV at most), and 4 vacancies' formation energies by 0.01 eV on average (0.3% of their size, and 0.02 eV at most). The search can miss a lower path or form. Of 53 routes that a test searched again, twice as hard and with other potentials, 4 ended with a saddle or a resting form over 0.1 eV lower, and 2 with one that much higher, by up to 23% of the barrier. ", "host": {"name": "RhAl", "structure": "CsCl type", "space_group": "Pm-3m (221)", "r²SCAN lattice constants, Å": [2.979, 2.979, 2.979], "r²SCAN bulk modulus, GPa": 213, "supercell": "108 sites, at least 12.64 Å from their images", "formation energy, eV per atom": {"r²SCAN": -1.16, "PBEsol": -1.09, "RPBE": -1.06, "optB86b-vdW": -1.07}, "r²SCAN mean Bader charges, e": {"Rh": -2.15, "Al": 2.15}, "r²SCAN chemical potentials, in eV from the pure elements'": {"Rh-rich (where Al vacancies cost nothing)": {"Rh": -0.2, "Al": -2.13}, "Al-rich (where Rh vacancies cost nothing)": {"Rh": -1.98, "Al": -0.34}}}, "values": {"migration barrier, eV": {"r²SCAN": 2.19, "PBEsol": 2.11, "RPBE": 1.92, "optB86b-vdW": 1.96}, "vacancy's formation energy, eV": {"against pure Al": {"r²SCAN": 2.13, "PBEsol": 2.22, "RPBE": 1.89, "optB86b-vdW": 2.02}, "Rh-rich (where Al vacancies cost nothing)": {"r²SCAN": 0.0, "PBEsol": 0.05, "RPBE": 0.0, "optB86b-vdW": 0.0}, "Al-rich (where Rh vacancies cost nothing)": {"r²SCAN": 1.78, "PBEsol": 1.98, "RPBE": 1.59, "optB86b-vdW": 1.73}}, "activation energy with equilibrium vacancies, eV": {"Rh-rich (where Al vacancies cost nothing)": {"r²SCAN": 2.19, "PBEsol": 2.16, "RPBE": 1.92, "optB86b-vdW": 1.96}, "Al-rich (where Rh vacancies cost nothing)": {"r²SCAN": 3.97, "PBEsol": 4.1, "RPBE": 3.51, "optB86b-vdW": 3.69}}, "directions": "That barrier is for travel in all three dimensions.", "agreement": "r²SCAN, PBEsol, RPBE and optB86b-vdW put the migration barrier from 1.92 to 2.19 eV, a spread of 12% of r²SCAN's value."}, "rates": {"about": "Each is log₁₀ of a rate in s⁻¹, as ν exp(−E/kT) with that functional's energy. ν is 6.9 THz, the frequency in a sine-shaped well of the limiting hop's r²SCAN height, length and mass. That leaves out the entropy and the number of equivalent hops, which can add two or more decades, and an error of 0.1 eV is 0.75 decades at 400 °C.", "one vacancy's passages over the highest saddle": {"100 °C": {"r²SCAN": -16.7, "PBEsol": -15.7, "RPBE": -13.1, "optB86b-vdW": -13.6}, "400 °C": {"r²SCAN": -3.5, "PBEsol": -3.0, "RPBE": -1.6, "optB86b-vdW": -1.8}, "800 °C": {"r²SCAN": 2.6, "PBEsol": 2.9, "RPBE": 3.8, "optB86b-vdW": 3.6}}}, "the lowest form, in r²SCAN": {"form": "The guest is on a site of Al, 0.02 Å from its centre. Empty site: Al (4.2 Å from the guest).", "guest's nearest atoms' distances, Å": {"Rh": [2.56, 2.56, 2.58, 2.58, 2.58, 2.58, 2.59, 2.59], "Al": [2.96, 2.96, 2.97, 2.97, 2.99, 2.99]}, "guest's Bader charge, e": 2.14, "guest's Bader volume, Å³": 4.8, "guest's moment, μB": 0.0, "relaxation volume, Å³": -6.2, "atoms around the guest (x y z from it, Å)": "Rh 1.47 -1.50 1.47; Rh 1.47 1.49 1.47; Rh -1.51 -1.49 1.48; Rh -1.51 1.49 1.48; Rh 1.48 -1.49 -1.51; Rh 1.48 1.49 -1.51; Rh -1.50 1.49 -1.50; Rh -1.50 -1.49 -1.50; Al 0.00 2.96 0.01; Al 0.00 -2.96 0.00; Al 2.97 0.00 0.05; Al 0.05 0.00 2.97; Al -2.99 0.00 -0.01; Al -0.01 0.00 -2.99"}, "the highest saddle, in r²SCAN": {"on a hop in which": "the guest moves 2.86 Å", "guest's nearest atoms' distances, Å": {"Rh": [2.29, 2.29, 2.29, 2.29]}, "guest's Bader charge, e": 2.04, "guest's Bader volume, Å³": 6.3, "guest's moment, μB": 0.0, "relaxation volume, Å³": 0.6, "atoms around the guest (x y z from it, Å)": "Rh -1.62 0.00 1.61; Rh 1.62 0.00 1.61; Rh -1.62 0.00 -1.62; Rh 1.62 0.00 -1.62; Al 0.00 -1.49 2.94; Al 0.00 1.49 2.94; Al -2.95 -1.49 -0.01; Al -2.95 1.49 -0.01; Al 2.95 -1.49 -0.01; Al 2.95 1.49 -0.01; Al 0.00 -1.49 -2.95; Al 0.00 1.49 -2.95"}, "path": {"about": "Energies here are r²SCAN's with the quicker settings, over form A, which is the lowest with the final ones. These hops can be repeated without end, and each round advances the guest by 2.11 Å along [1 0 -1] on average.", "forms": {"A": {"energy, eV": 0.0, "form": "The guest is on a site of Al, 0.02 Å from its centre. Empty site: Al (4.2 Å from the guest)."}, "B": {"energy, eV": 0.0, "form": "The guest is on a site of Al, 0.06 Å from its centre. Empty site: Al (2.9 Å from the guest)."}}, "hops": [{"from": "A", "to": "B", "in which": "an atom of Al moves 2.86 Å", "top, eV": 2.18}, {"from": "B", "to": "B", "in which": "the guest moves 2.86 Å", "top, eV": 2.18}, {"from": "B", "to": "A", "in which": "an atom of Al moves 2.86 Å", "top, eV": 2.18}]}, "run_times": ["r²SCAN relaxation of the perfect supercell, in our DFT code (108 atoms): 87 s on 16 vCPUs (AMD EPYC).", "r²SCAN single points at the full cutoff, on the fine mesh with a search for lower electronic states, and on the coarse mesh, in our DFT code, 5 runs (107 to 108 atoms): 42 to 52 s each on one H100.", "single points in PBEsol, RPBE, optB86b-vdW, in our DFT code, 3 runs (107 to 108 atoms): 9 to 15 s each on one H100.", "relaxations of a reference crystal or molecule in each functional, in our DFT code, 6 runs (1 to 2 atoms): 5 to 16 s each on 8 vCPUs (AMD EPYC).", "a search for forms and paths with the learned potential PET-OMat-S 1.0, which only proposes structures (107 atoms): 563 s on 8 vCPUs (AMD EPYC).", "a stretch of the search for the lowest path, which is many r²SCAN relaxations and elastic bands, in our DFT code (107 atoms): 38 s on one H100.", "a search for single sites' forms with the learned potential PET-OMat-S 1.0, which only proposes structures (107 atoms): 154 s on 4 vCPUs (Intel Xeon).", "r²SCAN relaxations of one site, in our DFT code (107 atoms): 57 s on 8 vCPUs (AMD EPYC)."]}